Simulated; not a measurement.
{"formula": "SrCu4TiO(PO4)4", "space_group": "P42_12", "property": "relaxed structure and formation energy", "method": {"name": "r²SCAN", "program": "dft", "known_error": "On oxides and halides in our tests, it missed measured formation enthalpies by 0.07 eV per atom and volumes by 1% on average. Its competing phases and elements may have used any of our builds. Put on one zero, their energies agreed within 0.13 meV per atom in nine of ten, but about one magnetic run in fifty ended in another state."}, "notes": ["A learned potential took the relaxation's first steps, and DFT finished it. No distortion of lower symmetry was looked for, except any that an order of spins or orbitals brings, so the crystal may be unstable against one.", "The hull is built from a list of measured and predicted phases of these elements, in the same method. Most of those were relaxed by a learned potential and then loosely by DFT, which in a few left the potential's cell as it was.", "In our tests the cohesive energies of 22 transition metals missed by 0.4 eV per atom on average, and a compound carries its elements' errors in proportion.", "A label such as O1 counts that element's sites, in the structure's order.", "Our list of phases has no other structure of this formula, so none was compared.", "r²SCAN can choose the wrong magnetic order, or give one to a crystal that really has none."], "caution": "Some of these results are doubtful; see the notes after them.", "values": {"formation_energy_eV_per_atom": -2.189, "energy_above_hull_meV_per_atom": 0, "cohesive_energy_eV_per_atom": 5.3, "band_gap_eV": 1.84, "gap_is_direct": false, "least_direct_gap_eV": 1.87, "density_g_per_cm3": 4.1, "volume_Å3_per_atom": 11.79, "magnetic_order": "antiferromagnetic", "kind_of_order_is_decided_in_this_method": true, "net_moment_μB_per_formula_unit": 0.0, "dimensions_of_bonding": 3, "is_polar": false, "nearest_neighbours_Å": {"P–O": 1.53, "Ti–O": 1.7, "Cu–O": 1.92, "Sr–O": 2.61}, "neighbours": {"Sr": "8 O (4 at 2.61 and 4 at 2.86 Å) [distorted SrO₈ cube; 4 more O at 3.30 Å]", "Cu": "5 O (4 at 1.92 to 1.96 and 1 at 2.52 Å)", "Ti": "5 O (1 at 1.70 and 4 at 1.95 Å) [TiO₅ square pyramid]", "P": "4 O (2 at 1.53, 1 at 1.54 and 1 at 1.57 Å)", "O1": "1 Ti at 1.70 Å and 4 Cu at 2.52 Å", "O2": "1 P at 1.53 Å and 1 Ti at 1.95 Å (P–O–Ti 138°)", "O3 and O5": "1 P at 1.53 to 1.54 Å, 1 Cu at 1.92 to 1.94 Å (P–O–Cu 121 to 125°) and 1 Sr at 2.61 to 2.86 Å", "O4": "1 P at 1.57 Å and 2 Cu at 1.94 and 1.96 Å"}, "shortest_distances_of_other_pairs_Å": {"Cu–Cu": 3.14, "Cu–Ti": 3.65, "Sr–Cu": 3.79}, "lowest_mixture_of_other_formulas": [{"formula": "SrTi4(PO4)6", "space_group": "R-3", "share_of_atoms": 0.324, "formation_energy_eV_per_atom": -2.855, "structure_is_from": "the Materials Project"}, {"formula": "SrCuP2O7", "space_group": "P2_1/c", "share_of_atoms": 0.306, "formation_energy_eV_per_atom": -2.443, "structure_is_from": "the Materials Project"}, {"formula": "Cu3(PO4)2", "space_group": "P-1", "share_of_atoms": 0.241, "formation_energy_eV_per_atom": -1.667, "structure_is_from": "the Materials Project"}, {"formula": "CuO", "space_group": "C2/c", "share_of_atoms": 0.13, "formation_energy_eV_per_atom": -0.771, "structure_is_from": "the Materials Project"}], "energy_above_that_mixture_meV_per_atom": -16}, "measured": ["Measured at 296 K: a = 9.518 Å and c = 7.009 Å (Kimura et al., Inorganic Chemistry, 2016; COD 4344750). The relaxed volume is 0.2% larger. In the measured cell, the relaxed fractional coordinates put every atom within 0.02 Å of its measured place.", "The measured magnetic order is antiferromagnetic, at 2.8 K, by nuclear magnetic resonance, on a polycrystal (Islam et al., arXiv:1805.07497, 2018).", "The measured Néel temperature is about 6.2 K, by heat capacity, on a polycrystal (Islam et al., arXiv:1805.07497, 2018).", "A real order can be non-collinear, or repeat over a longer distance than any of the few arrangements that are calculated.", "Measured: volume 11.76 Å³/atom (296 K, diffraction)."], "structure": {"cell": {"a": 9.519, "c": 7.025}, "sites": [["Sr", "2a", 0, 0, 0], ["Cu", "8g", 0.0196, 0.2675, 0.3993], ["Ti", "2c", 0, 0.5, 0.9863], ["P", "8g", 0.1837, 0.7266, 0.744], ["O", "2c", 0, 0.5, 0.2285], ["O", "8g", 0.0956, 0.673, 0.9109], ["O", "8g", 0.1146, 0.8455, 0.2644], ["O", "8g", 0.1312, 0.6573, 0.5543], ["O", "8g", 0.1612, 0.1865, 0.2339]], "relaxed_in": "r²SCAN", "before_relaxation": {"source": "a measured one from the Crystallography Open Database", "space_group": "P42_12", "cell": {"a": 9.518, "c": 7.009}, "sites": [["Sr", "2a", 0, 0, 0], ["Cu", "8g", 0.0192, 0.267, 0.3998], ["Ti", "2c", 0, 0.5, 0.9854], ["P", "8g", 0.1832, 0.726, 0.7441], ["O", "2c", 0, 0.5, 0.2278], ["O", "8g", 0.0973, 0.6733, 0.9122], ["O", "8g", 0.1156, 0.8454, 0.2631], ["O", "8g", 0.1312, 0.6576, 0.5557], ["O", "8g", 0.1608, 0.1872, 0.2355]]}}, "notes_on_the_results": {"notes": ["Through its 8 O, Sr shares edges with 4 Cu, and corners with 8 P. Through its 5 O, Cu shares edges with 1 Sr and 2 Cu, and corners with 1 Cu (Cu–O–Cu 123°), 1 Ti and 4 P. Through its 5 O, Ti shares corners with 4 Cu and 4 P. Through its 4 O, P shares corners with 2 Sr, 4 Cu and 1 Ti.", "The formation energy is relative to fcc Sr (ferromagnetic in r²SCAN, unlike the real metal; the moments lower that metal by about 8 meV per Sr atom), fcc Cu, ω-Ti (lower in r²SCAN than its usual form), black P (measured enthalpies usually start from red P or else from white P, which lies higher) and O₂ molecules.", "The relaxed crystal is itself among the listed phases, one from the Materials Project, and the Materials Project or the COD lists a sample in its space group.", "The band gap is indirect, from a point near k = (0, 0, 0.23) to R. The least direct gap lies at R. Here k is in the reciprocal axes of the conventional cell.", "Without a U, the gap in r²SCAN of a compound with moments on an open d shell can be several times too narrow."]}, "run_times": {"relaxation_and_ground_state": ["The learned potential PET-MAD, first guess at the structure, which DFT may not use (54 atoms): 20 s on 4 vCPUs (AMD EPYC).", "r²SCAN single point, 39 runs (spin-polarised): from 16 s (54 atoms, 16 k-points, light settings) to 3.9 min (54 atoms, 72 k-points) on 16 vCPUs, summing to 26 min.", "r²SCAN single point (54 atoms, 16 k-points, light settings): 49 s on 4 vCPUs (AMD EPYC).", "r²SCAN relaxation, 2 runs (54 atoms, 16 k-points, spin-polarised): 48 s (8 steps) and 50 s (7 steps) on 16 vCPUs (AMD EPYC).", "r²SCAN single point with band energies, 2 runs (54 atoms, 72 k-points, bands at 41 k-points, spin-polarised): 2.4 to 2.9 min each on 16 vCPUs (AMD EPYC).", "Together these used 8.8 vCPU-hours."]}}